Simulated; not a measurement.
{"formula": "CrP2Se6", "space_group": "R3", "property": "one free layer's structure and bands, and the energy to peel it off the crystal", "method": {"name": "r²SCAN+rVV10", "program": "dft", "known_error": "Layers with moments or a Hubbard U are all but untested against measurement, and in our tests of r²SCAN+rVV10 on others its exfoliation energies lay within the wide scatter of measurements for three crystals and 35% under the one measurement for a fourth, and of gapless layers only graphene has been compared, whose work function it put 0.3 eV too low."}, "notes": ["The layer's values leave out spin–orbit coupling.", "The free layer keeps the order of spins that it has within the crystal, and no other was tried.", "r²SCAN can give a metal moments that the real one lacks, so the layer's may be false, and so may the bands that it has with them.", "The shortest contact between the crystal's layers is Se–Se.", "The layer was relaxed with about 14 Å of vacuum between its images, keeping its symmetry, and wasn't tested for distortions or unstable vibrations. Its cell is converged to about 0.3% by its stress, with any steps made between relaxations in fixed cells.", "The space group and the ground state are the bulk crystal's, as are the sizes of the errors in the later notes, though their warnings about the method hold for the layer too.", "The remaining notes are on the crystal's structure and ground state.", "Without a U, r²SCAN+rVV10 can turn an insulating sulfide or selenide with moments into a metal, as r²SCAN did GaV₄S₈ in our tests, though most such metals had no gap in HSE06 either.", "r²SCAN+rVV10 can give a metal moments that are too large, or that the real one lacks, and can choose the wrong order."], "caution": "Some of these results are doubtful; see the notes after them.", "structure": {"free_layer": {"layer_group_in_its_standard_setting": "p312", "cell": {"a": 6.158, "b": 6.158, "gamma": 120.0}, "columns": ["element", "x", "y", "height_Å", "moment_within_its_sphere_μB"], "atoms": [["Cr", 0.3333, 0.6667, 0.0, 2.72], ["P", 0.6667, 0.3333, -1.09, 0.01], ["P", 0.6667, 0.3333, 1.09, 0.01], ["Se", 0.0252, 0.6608, -1.684, -0.09], ["Se", 0.3392, 0.3644, -1.684, -0.09], ["Se", 0.6356, 0.9748, -1.684, -0.09], ["Se", 0.0252, 0.3644, 1.684, -0.09], ["Se", 0.3392, 0.9748, 1.684, -0.09], ["Se", 0.6356, 0.6608, 1.684, -0.09]], "relaxed_in": "r²SCAN+rVV10"}, "bulk_crystal": {"cell": {"a": 6.158, "c": 19.956}, "sites": [["Cr", "3a", 0, 0, 0], ["P", "3a", 0, 0, 0.2776], ["P", "3a", 0, 0, 0.3872], ["Se", "9b", 0.0027, 0.31, 0.0832], ["Se", "9b", 0.002, 0.6941, 0.916]], "relaxed_in": "r²SCAN+rVV10", "starting_structure": "a calculated one from the Alexandria database"}}, "values": {"exfoliation_energy_meV_per_Å2": 17.0, "exfoliation_energy_meV_per_atom": 62, "layer_band_gap_eV": 0.0, "layer_states_at_fermi_level_per_eV_per_atom": 0.3, "layer_band_overlap_eV": 0.22, "layer_gap_of_one_spin_eV": 2.09, "layer_work_function_eV": 6.01, "layer_magnetic_order": "ferromagnetic", "layer_net_moment_μB_per_formula_unit": 2.0, "layer_thickness_between_outermost_nuclei_Å": 3.37, "layer_strain_when_freed_percent": 0.0, "layer_spacing_in_the_crystal_Å": 6.65, "shortest_contact_between_layers_Å": 3.83}, "ground_state": {"method": "r²SCAN+rVV10", "program": "dft", "energy_above_hull_meV_per_atom": 22, "magnetic_order": "ferromagnetic"}, "notes_on_the_results": {"notes": ["The layer's bands overlap only slightly, and the method makes gaps too narrow, so the real layer may have one.", "The layer is a half-metal, whose Fermi level lies in the gap of one spin."]}, "run_times": {"this_property": ["r²SCAN+rVV10 single point, 7 runs (9 atoms, spin-polarised): from 17 s (81 k-points, cell with vacuum) to 1.9 min (810 k-points) on 16 vCPUs (AMD EPYC), summing to 8.1 min.", "r²SCAN+rVV10 relaxation in a fixed cell, 2 runs (9 atoms, 81 k-points, spin-polarised, cell with vacuum, 5 steps): 22 to 23 s each on 16 vCPUs (AMD EPYC).", "r²SCAN+rVV10 single point with band energies, 4 runs (9 atoms, 81 k-points, spin-polarised, cell with vacuum): from 23 s (bands at 21 k-points) to 41 s (bands at 62 k-points) on 16 vCPUs (AMD EPYC), summing to 2.1 min.", "Together these used 2.9 vCPU-hours."]}}